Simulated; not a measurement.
{"formula": "NaSmSe2", "space_group": "R-3m", "property": "refractive index and optical absorption", "method": {"name": "r²SCAN+rVV10 by independent particles, moved to HSE06's gap, without excitons, local fields, phonons or spin–orbit coupling", "program": "our DFT code"}, "notes": ["The 4f electrons of Sm are held in the core, so every transition from or to them is missing, and the real crystal can absorb light below these onsets.", "The onsets share the error of HSE06's gap. In our tests on six semiconductors with 4f electrons in the core, HSE06's gap was narrower than the measured one, mostly an edge of absorption, by 0.35 eV on average and by up to 0.6.", "Coordinates of k are in the reciprocal axes of the conventional cell.", "The remaining notes are on the crystal's structure and ground state.", "Sm is calculated as trivalent, with its 4f electrons held in the core, so their moment and levels are left out. Its PAW file is pslibrary's, regenerated with an added f projector that was set by agreement with VASP.", "The gap in r²SCAN+rVV10 is usually too narrow, but the 4f levels that are left out, above all Pr's and Tb's, can really lie inside a wide gap, and make the real one narrower still."], "caution": "Some of these results are doubtful; see the notes after them.", "structure": {"cell": {"a": 4.191, "c": 20.617}, "sites": [["Na", "3a", 0, 0, 0], ["Sm", "3b", 0, 0, 0.5], ["Se", "6c", 0, 0, 0.2458]], "relaxed_in": "r²SCAN+rVV10", "starting_structure": "a calculated one from the Materials Project"}, "values": {"refractive_index_at_long_wavelengths": 2.38, "electronic_permittivity": 5.67, "refractive_index_at_589_nm": 2.55, "refractive_index_at_589_nm_by_polarisation": {"across c": 2.6, "along c": 2.42}, "birefringence_at_long_wavelengths": 0.134, "birefringence_at_589_nm": 0.181, "abbe_number": null, "onset_of_direct_absorption_at_1_per_μm_eV": 3.44, "onset_above_band_gap_eV": 0.9, "onset_of_direct_absorption_at_10_per_μm_eV": 3.48, "direct_absorption_at_589_nm_per_μm": 0, "efficiency_of_an_ideal_solar_cell_0.5_μm_thick_by_direct_absorption_percent": 1.0}, "ground_state": {"method": "r²SCAN+rVV10", "program": "our DFT code", "energy_above_hull_meV_per_atom": 0, "magnetic_order_without_4f_moments": "none"}, "notes_on_the_results": {"notes": ["Every transition is moved up by 0.52 eV, which makes the least direct gap 3.44 eV, as in HSE06. The band gap in HSE06 is 2.54 eV, and without phonons nothing is absorbed between the two.", "The transition across r²SCAN+rVV10's least direct gap, at the zone-boundary point k = (0, 0.5, 1), is allowed: its Kane energy 2|p|²/m is 4.21 eV, as a mean over polarisations (4.5 across c and 3.7 along c). That is summed over the 2 transitions within about 0.03 eV of the lowest.", "Up to 10 eV, the mean ε₂, smoothed, has peaks of 11 at 4.0 eV, 10 at 6.5 eV and 9.5 at 7.0 eV.", "The mean index rises by 0.1497 from 656 to 486 nm, for an Abbe number of 10.3, which doesn't count, since with phonons the crystal would absorb some of that light across its indirect gap.", "Sunlight (AM1.5G) offers 5.7 mA/cm² above the band gap of 2.54 eV, of which a film 500 nm thick on a mirror, with no reflection at its front, absorbs 0.5 by direct transitions. With only the radiative loss of a perfect absorber with that gap, a film's efficiency would be 1.0%. With so indirect a gap a real film also absorbs with a phonon's help, as silicon does, and could be far more efficient.", "The remaining notes are on the crystal's structure and ground state.", "An estimate puts this formula's other structure higher. It rests on a stored DFT result in VASP's r²SCAN+rVV10, shifted by a fit to the scale of our DFT code's r²SCAN+rVV10. Only the shift depends on a structure that a learned potential relaxed."], "on_the_method": {"known_error": "We have no test with 4f electrons held in the core, and in our tests on 54 other crystals with direct gaps over 1.2 eV, it missed the refractive index measured below the gap by 3% on average."}}, "run_times": {"this_property": ["Our DFT code, HSE06 single point with band energies (4 atoms, 108 k-points, bands at 1 k-point): 11 s on 16 vCPUs (AMD EPYC).", "Our DFT code, r²SCAN+rVV10 single point with independent-particle optics, 2 runs (4 atoms, 196 k-points): 9 s (1 k-point for the optics, 14 empty bands) and 2.4 min (25 empty bands) on 4 vCPUs (AMD EPYC).", "Together these used 13 vCPU-minutes."]}}